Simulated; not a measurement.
{"formula": "BaCrO4", "space_group": "Pnma", "property": "a first look at the mean thermal expansion and, from orthorhombic up, each axis's", "method": {"name": "quasi-harmonic phonons in a learned potential, starting from the crystal as relaxed in r²SCAN", "program": "the learned potential PET-OMAD", "settings": {"potential": "PET-OMAD"}, "in_general": "The potential, not DFT, relaxes the crystal, whose phonons are calculated with it pulled and pushed. Grüneisen's relation gives the expansion, at the volume of 0 K. A potential's phonons can change erratically with strain. Which axis expands most is often wrong. The potential gives the forces and stresses. Our own scripts relax the crystal and take its compliance and force constants by finite differences, phonopy interpolates those, and the scripts sum over the modes."}, "caution": "Some of these results are doubtful; see the notes after them.", "values": {"mean_linear_thermal_expansion_at_300_K_by_a_learned_potential_in_10⁻⁶/K": null, "mean_linear_thermal_expansion_from_300_to_1000_K_by_a_learned_potential_in_10⁻⁶/K": null, "mean_Grüneisen_parameter_at_300_K_by_a_learned_potential": null, "thermal_pressure_coefficient_at_300_K_by_a_learned_potential_in_MPa/K": null, "Reuss_bulk_modulus_at_300_K_by_a_learned_potential_in_GPa": null, "heat_capacity_at_constant_pressure_at_300_K_by_a_learned_potential_in_J/(K·mol_of_atoms)": null, "thermal_expansion_along_a_at_300_K_by_a_learned_potential_in_10⁻⁶/K": null, "thermal_expansion_along_b_at_300_K_by_a_learned_potential_in_10⁻⁶/K": null, "thermal_expansion_along_c_at_300_K_by_a_learned_potential_in_10⁻⁶/K": null}, "structure": {"cell": {"a": 9.102, "b": 5.534, "c": 7.337}, "sites": [["Ba", "4c", 0.1836, 0.25, 0.1556], ["Cr", "4c", 0.058, 0.25, 0.6939], ["O", "4c", 0.1822, 0.25, 0.5334], ["O", "4c", 0.3907, 0.25, 0.8856], ["O", "8d", 0.0816, 0.0091, 0.8222]], "relaxed_in": "r²SCAN", "starting_structure": "a calculated one from the Materials Project"}, "notes_on_the_results": {"notes": ["Thermal expansion, quasi-harmonic to first order, in the learned potential PET-OMAD, which learned PBEsol: not settled, since on a structure that the potential relaxed and DFT didn't, the crystal's phonons, averaged over its pulls and pushes, have an imaginary mode of 42i cm⁻¹ at q = (0.06, 0.04, 0.05), which has 63% of its kinetic energy on O. It may be unstable, or turn so under a slight strain, but a potential can also invent such a mode. Here q is in the reciprocal axes of the conventional cell."]}, "run_times": {"this_calculation": ["The learned potential PET-OMAD, relaxation (24 atoms): 9 s on 4 vCPUs (AMD EPYC).", "The learned potential PET-OMAD, relaxation, and quasi-harmonic phonons in supercells (24-atom unit cell): 6.3 min on 4 vCPUs (AMD EPYC).", "Together these used 26 vCPU-minutes."]}}